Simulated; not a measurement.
{"formula": "C13H12BrCl2NO5", "space_group": "P-1", "property": "band gap", "method": {"name": "HSE06, without phonons or spin–orbit coupling, but for the values that name the coupling", "program": "dft", "known_error": ""}, "notes": ["Coordinates of k are in the reciprocal axes of the conventional cell."], "structure": {"cell": {"a": 5.122, "b": 10.068, "c": 14.587, "alpha": 90.88, "beta": 93.85, "gamma": 102.51}, "sites": [["C", "2i", -0.0078, 0.467, 0.1599], ["C", "2i", -0.0026, 0.307, 0.4782], ["C", "2i", 0.0271, 0.7628, 0.9281], ["C", "2i", 0.0628, 0.3434, 0.1429], ["C", "2i", 0.149, 0.5297, 0.2379], ["C", "2i", 0.1549, 0.227, 0.5107], ["C", "2i", 0.1573, 0.0714, 0.7702], ["C", "2i", 0.2981, 0.1454, 0.4544], ["C", "2i", 0.3094, 0.4428, 0.2682], ["C", "2i", 0.3526, 0.8436, 0.0505], ["C", "2i", 0.3966, 0.1502, 0.2935], ["C", "2i", 0.3979, 0.2239, 0.2174], ["C", "2i", 0.4522, 0.9603, 0.7005], ["H", "2i", 0.0379, 0.6813, 0.595], ["H", "2i", 0.0274, 0.0642, 0.7072], ["H", "2i", 0.0414, 0.0575, 0.8304], ["H", "2i", 0.1002, 0.6369, 0.4758], ["H", "2i", 0.191, 0.2165, 0.5842], ["H", "2i", 0.2745, 0.7958, 0.1127], ["H", "2i", 0.2411, 0.0373, 0.4696], ["H", "2i", 0.2999, 0.1692, 0.7739], ["H", "2i", 0.2872, 0.9386, 0.0407], ["H", "2i", 0.5152, 0.1767, 0.4697], ["H", "2i", 0.5028, 0.7969, 0.8422], ["H", "2i", 0.5698, 0.8595, 0.0535], ["O", "2i", 0.0904, 0.1473, 0.0562], ["O", "2i", 0.2301, 0.1639, 0.3585], ["O", "2i", 0.2564, 0.7502, 0.9735], ["O", "2i", 0.2971, 0.9616, 0.7708], ["O", "2i", 0.4739, 0.0423, 0.64], ["N", "2i", 0.2596, 0.3305, 0.2107], ["Br", "2i", 0.2546, 0.4541, 0.9069], ["Cl", "2i", 0.1629, 0.6861, 0.2854], ["Cl", "2i", 0.453, 0.528, 0.6439]], "relaxed_in": "r²SCAN+rVV10", "starting_structure": "a measured one from the Crystallography Open Database"}, "values": {"band_gap_eV": 3.79, "gap_type": "indirect", "valence_top_at": "zone-boundary point k = (0, 0, 0.5)", "conduction_bottom_at": "zone-boundary point k = (0.5, −0.5, 0)", "least_direct_gap_eV": 3.87, "least_direct_gap_at": "zone-boundary point k = (0.5, 0, −0.5)", "band_gap_with_spin_orbit_eV": 3.78}, "ground_state": {"method": "r²SCAN+rVV10", "program": "dft", "energy_above_hull_meV_per_atom": 354, "band_gap_eV": 2.98, "magnetic_order": "none"}, "notes_on_the_results": {"notes": ["The gap with spin–orbit coupling is HSE06's, less the 0.01 eV that the coupling takes from the gap in r²SCAN on this structure.", "The remaining notes are on the crystal's structure and ground state.", "Its volume ends 7% smaller than in the measured structure from which it began. The calculation leaves out thermal and zero-point expansion."]}, "run_times": {"this_property": ["HSE06 single point with band energies (68 atoms, 12 k-points, bands at 7 k-points): 73 s on 32 vCPUs (Intel Xeon).", "r²SCAN single point, 2 runs (68 atoms): 10 s (16 k-points) and 28 s (56 k-points) on 16 vCPUs (Intel Xeon).", "r²SCAN single point with band energies, 2 runs (68 atoms, 16 k-points): 33 s (bands at 39 k-points) and 48 s (bands at 74 k-points) on 16 vCPUs (Intel Xeon).", "r²SCAN+SOC single point with band energies (68 atoms, 16 k-points, with a search for the band edges over many further k-points): 2.3 min on 16 vCPUs (Intel Xeon).", "Together these used 1.8 vCPU-hours.", "Of these, the runs added for a study of the band edges with spin–orbit coupling (methods run: r²SCAN, r²SCAN+SOC) used 68 vCPU-minutes.", "A calculation may also rest on runs that weren't added for it."]}}